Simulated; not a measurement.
{"formula": "ZrNbSb", "space_group": "Pnma", "property": "optical response and colour of a metal", "method": {"name": "r²SCAN", "program": "dft", "known_error": "In our tests on 21 metals, its reflectance near 633 nm missed the measured one by 4 percentage points in the median, but by 19 to 28 in copper, TiN and AuAl₂, and in an earlier test by 38 in VN."}, "notes": ["The spectrum is that of independent particles, without local fields or spin–orbit coupling. The free electrons' damping isn't calculated, but taken as 0.1 eV. The transitions between bands are smeared by 0.1 eV, and their lifetimes, which would smooth peaks and dips, are left out.", "A reflectance is a flat surface's at normal incidence, and the colour is that of its mirror reflection in daylight. They and ε are means over polarisations. The film is free-standing and has that mean ε, and the sunlight is AM1.5G. The sphere is far smaller than the wavelength, and a value for a range is a mean over photon energy.", "The lowest plasmon is taken as the first energy at which ε₁ rises through zero with an ε₂ under 2, or under 5 if that zero is sharp. The strongest peak of energy loss can lie far higher. Over 8 eV ε₁ often grazes zero, so the plasmon can be many eV wide, and another zero could have counted. Its energy hasn't been tested against measurement."], "caution": "The crystal's structure or ground state is in some doubt; see the notes after the results.", "values": {"unscreened_plasma_energy_of_free_electrons_eV": 2.95, "least_unscreened_plasma_energy_over_polarisations_eV": 2.63, "polarisation_of_plasmon_and_onset": "along a", "lowest_plasmon_eV": 18.26, "interband_onset_eV": null, "reflectance_percent": {"450 nm": 48, "550 nm": 51, "633 nm": 54, "650 nm": 54}, "permittivity_at_633_nm": {"ε1": 1.5, "ε2": 22}, "interband_ε2": {"0.5 eV": 63, "0.75 eV": 44, "1 eV": 32, "1.25 eV": 26, "1.5 eV": 26, "2 eV": 21, "3 eV": 15, "5 eV": 7.8}, "colour_CIELAB": {"L*": 77, "a*": 0, "b*": 4, "C*": 4}, "sunlight_absorbed_by_an_opaque_piece_percent": 45, "daylight_through_a_10_nm_film_percent": 23, "width_of_hyperbolic_range_eV": 0.0, "absorption_of_a_small_sphere_in_water_um2_per_um3": {"400 to 700 nm": 14, "700 to 1350 nm": 5.0}, "mean_interband_ε2_from_800_to_2500_nm": 36}, "structure": {"cell": {"a": 7.368, "b": 3.812, "c": 8.956}, "sites": [["Zr", "4c", 0.0578, 0.25, 0.1689], ["Nb", "4c", 0.1259, 0.25, 0.5611], ["Sb", "4c", 0.2422, 0.25, 0.8618]], "relaxed_in": "r²SCAN", "starting_structure": "a calculated one from the Open Quantum Materials Database"}, "ground_state": {"method": "r²SCAN", "program": "dft", "energy_above_hull_meV_per_atom": 7, "magnetic_order": "none"}, "notes_on_the_results": {"notes": ["The free electrons' plasma energy is 2.95 eV (3.2 along a, 2.6 along b and 3.0 along c). The plasmon is given for light polarised along a, where the crystal conducts best. That polarisation's ε₁ first rises through zero at 1.28 eV, but with an ε₂ of 23 that is too damped to count as a plasmon. The lowest zero that is sharp, or has little loss, is the plasmon at 18.26 eV.", "Up to 8 eV, the mean ε₂ of the transitions between bands has a local peak of 10 at 6.1 eV. For light polarised along a, the ε₂ of the transitions between bands is already over 1 at 0.3 eV, the lowest energy that is looked at, so no onset is given. A clear window, in which it stays under 1 just above the plasmon, is looked for only where the plasmon lies under 5 eV.", "At 633 nm, depending on the polarisation, it reflects 52% along a, 56% along b and 54% along c, a contrast of 3 points by the unrounded values.", "The absorption of a small sphere of it in water has no strong, clear peak between 0.5 and 5 eV, but rises to 53 μm² per μm³ by 5 eV. The sphere's plasmon needs ε₁ near −3.5 and a small ε₂.", "From 0.57 eV to 1.27 eV, ε₁ is negative for one polarisation and positive for another, and that is the widest of several such stretches. But to count as hyperbolic it has to be larger in size than ε₂ in both, and no such range is 0.05 eV wide. Within that stretch it comes nearest at 1.05 eV, where ε is −9.3 + 30i along a, 9.0 + 29i along b and 1.8 + 34i along c.", "The remaining notes are on the crystal's structure and ground state.", "The crystal lies 7 meV per atom above another structure of this formula, one from our own calculations in space group I4/mmm."]}, "run_times": {"this_property": ["r²SCAN single point with independent-particle optics (12 atoms, 240 k-points, 120-point k-mesh for the optics, 194 bands, k·p interpolation between the k-points): 2.9 min on 4 vCPUs (Intel Xeon)."]}}